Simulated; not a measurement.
{"series": "Ions by the loss of dmamp from M(dmamp), in the gas", "what_changes": "the central atom, M", "about": "These values are gathered from the members' own records, and the series may have further members that aren't given here. A pair of members is compared in the methods that have both. The methods disagree on it if two put it in opposite orders, each by more than any stated margin, and it's otherwise too close to tell if one is within that margin. Signs are counted likewise. A percentage is null where the mean size is within the margin. Agreement between methods doesn't show that they're right.", "quantities": [{"quantity": "the threshold at 0 K of dissociative attachment, with the electron on what is lost, in eV", "methods_and_checks": ["A threshold is the least energy that an electron has to bring for the parts at rest, with no barrier or resonance calculated, and a negative one means that the step gives out energy. Single points in PySCF, in a triple-zeta basis with diffuse functions (quadruple zeta for CCSD(T)), on ωB97X-D3(BJ) structures, with a shared spin–orbit shift and, unless the value is vertical, zero-point energy. A member may never have been made. Each ion has the lowest form that any start reached. Other isomers weren't searched for, and may lie lower. Thresholds of attachment aren't checked against measurements."], "members": [{"member": "e⁻ + Ni(dmamp) → Ni + dmamp⁻", "note": "The double hybrid lies 0.92 eV outside the other functionals' range for this value. Either side may be wrong, as where one determinant describes a species badly. In the reference determinant of B2GP-PLYP-D3(BJ), Ni(dmamp) is a mixture of spins (⟨S²⟩ is 1.64, against 0.75 for a pure doublet), which makes B2GP-PLYP-D3(BJ) less sure. Its own record has more doubts.", "ωB97M-V": 1.81, "PBE0-D3(BJ)": 1.68, "r²SCAN-D4": 1.85, "B2GP-PLYP-D3(BJ)": 0.76}, {"member": "e⁻ + Ge(dmamp) → Ge + dmamp⁻", "note": "One determinant may give only part of the spin–orbit lowering of the free Ge, so thresholds that produce it may be too high.", "ωB97M-V": 2.3, "PBE0-D3(BJ)": 2.41, "r²SCAN-D4": 2.39, "B2GP-PLYP-D3(BJ)": 2.47}, {"member": "e⁻ + Sn(dmamp) → Sn + dmamp⁻", "note": "One determinant may give only part of the spin–orbit lowering of the free Sn, so thresholds that produce it may be too high.", "ωB97M-V": 1.79, "PBE0-D3(BJ)": 1.84, "r²SCAN-D4": 1.82, "B2GP-PLYP-D3(BJ)": 1.94}], "agreement": {"margin": 0.05, "all methods": {"on_each_member's_sign": {"agree": 3, "disagree": 0}, "on_each_pair's_order": {"agree": 2, "disagree": 0, "too_close_to_tell": 1}}, "PBE0-D3(BJ) against ωB97M-V": {"on_each_member's_sign": {"agree": 3, "disagree": 0}, "on_each_pair's_order": {"agree": 2, "disagree": 0, "too_close_to_tell": 1}, "mean_difference": 0.01, "mean_absolute_difference_as_percent_of_the_mean_size": 4.9, "mean_absolute_difference_in_changes_between_members_as_percent_of_their_mean_size": 47.1}, "r²SCAN-D4 against ωB97M-V": {"on_each_member's_sign": {"agree": 3, "disagree": 0}, "on_each_pair's_order": {"agree": 2, "disagree": 0, "too_close_to_tell": 1}, "mean_difference": 0.0533, "mean_absolute_difference_as_percent_of_the_mean_size": 2.7, "mean_absolute_difference_in_changes_between_members_as_percent_of_their_mean_size": 11.8}, "B2GP-PLYP-D3(BJ) against ωB97M-V": {"on_each_member's_sign": {"agree": 3, "disagree": 0}, "on_each_pair's_order": {"agree": 2, "disagree": 0, "too_close_to_tell": 1}, "mean_difference": -0.243, "mean_absolute_difference_as_percent_of_the_mean_size": 23.2, "mean_absolute_difference_in_changes_between_members_as_percent_of_their_mean_size": 239.2}}}, {"quantity": "the threshold at 0 K of dissociative ionisation, in eV", "methods_and_checks": ["A threshold is the least energy that an electron has to bring for the parts at rest, with no barrier or resonance calculated, and a negative one means that the step gives out energy. Single points in PySCF, in a triple-zeta basis with diffuse functions (quadruple zeta for CCSD(T)), on ωB97X-D3(BJ) structures, with a shared spin–orbit shift and, unless the value is vertical, zero-point energy. A member may never have been made. Each ion has the lowest form that any start reached. Other isomers weren't searched for, and may lie lower. The check that follows covers only the members that are marked as within it. On 16 measured thresholds of dissociative ionisation (of halomethanes, three hydrides and three carbonyls), ωB97M-V is off by a mean of 0.25 eV (2.1%), which passes the limit of 3% that was set beforehand, as do its trends."], "members": [{"member": "e⁻ + Ni(dmamp) → Ni⁺ + dmamp + 2 e⁻", "note": "The double hybrid lies 0.80 eV outside the other functionals' range for this value. Either side may be wrong, as where one determinant describes a species badly. In the reference determinant of B2GP-PLYP-D3(BJ), Ni(dmamp) is a mixture of spins (⟨S²⟩ is 1.64, against 0.75 for a pure doublet), which makes B2GP-PLYP-D3(BJ) less sure. Its own record has more doubts.", "ωB97M-V": 11.25, "PBE0-D3(BJ)": 11.24, "r²SCAN-D4": 11.82, "B2GP-PLYP-D3(BJ)": 10.44}, {"member": "e⁻ + Ge(dmamp) → Ge⁺ + dmamp + 2 e⁻", "ωB97M-V": 11.89, "PBE0-D3(BJ)": 11.97, "r²SCAN-D4": 12.03, "B2GP-PLYP-D3(BJ)": 12.21}, {"member": "e⁻ + Sn(dmamp) → Sn⁺ + dmamp + 2 e⁻", "ωB97M-V": 10.76, "PBE0-D3(BJ)": 10.74, "r²SCAN-D4": 10.76, "B2GP-PLYP-D3(BJ)": 11.03}], "agreement": {"margin": 0.05, "all methods": {"on_each_member's_sign": {"agree": 3, "disagree": 0}, "on_each_pair's_order": {"agree": 2, "disagree": 1}}, "PBE0-D3(BJ) against ωB97M-V": {"on_each_member's_sign": {"agree": 3, "disagree": 0}, "on_each_pair's_order": {"agree": 3, "disagree": 0}, "mean_difference": 0.0167, "mean_absolute_difference_as_percent_of_the_mean_size": 0.3, "mean_absolute_difference_in_changes_between_members_as_percent_of_their_mean_size": 8.8}, "r²SCAN-D4 against ωB97M-V": {"on_each_member's_sign": {"agree": 3, "disagree": 0}, "on_each_pair's_order": {"agree": 3, "disagree": 0}, "mean_difference": 0.237, "mean_absolute_difference_as_percent_of_the_mean_size": 2.1, "mean_absolute_difference_in_changes_between_members_as_percent_of_their_mean_size": 50.4}, "B2GP-PLYP-D3(BJ) against ωB97M-V": {"on_each_member's_sign": {"agree": 3, "disagree": 0}, "on_each_pair's_order": {"agree": 2, "disagree": 1}, "mean_difference": -0.0733, "mean_absolute_difference_as_percent_of_the_mean_size": 4.1, "mean_absolute_difference_in_changes_between_members_as_percent_of_their_mean_size": 100.0}}}, {"quantity": "the threshold at 0 K of dissociative attachment, with the electron on what remains, in eV", "methods_and_checks": ["A threshold is the least energy that an electron has to bring for the parts at rest, with no barrier or resonance calculated, and a negative one means that the step gives out energy. Single points in PySCF, in a triple-zeta basis with diffuse functions (quadruple zeta for CCSD(T)), on ωB97X-D3(BJ) structures, with a shared spin–orbit shift and, unless the value is vertical, zero-point energy. A member may never have been made. Each ion has the lowest form that any start reached. Other isomers weren't searched for, and may lie lower. Thresholds of attachment aren't checked against measurements."], "members": [{"member": "e⁻ + Ni(dmamp) → Ni⁻ + dmamp", "note": "The double hybrid lies 0.62 eV outside the other functionals' range for this value. Either side may be wrong, as where one determinant describes a species badly. In the reference determinant of B2GP-PLYP-D3(BJ), Ni(dmamp) is a mixture of spins (⟨S²⟩ is 1.64, against 0.75 for a pure doublet), which makes B2GP-PLYP-D3(BJ) less sure. Its own record has more doubts.", "ωB97M-V": 2.69, "PBE0-D3(BJ)": 2.41, "r²SCAN-D4": 2.56, "B2GP-PLYP-D3(BJ)": 1.79}, {"member": "e⁻ + Ge(dmamp) → Ge⁻ + dmamp", "ωB97M-V": 3.08, "PBE0-D3(BJ)": 2.83, "r²SCAN-D4": 2.64, "B2GP-PLYP-D3(BJ)": 3.33}, {"member": "e⁻ + Sn(dmamp) → Sn⁻ + dmamp", "ωB97M-V": 2.61, "PBE0-D3(BJ)": 2.33, "r²SCAN-D4": 2.15, "B2GP-PLYP-D3(BJ)": 2.85}], "agreement": {"margin": 0.05, "all methods": {"on_each_member's_sign": {"agree": 3, "disagree": 0}, "on_each_pair's_order": {"agree": 2, "disagree": 1}}, "PBE0-D3(BJ) against ωB97M-V": {"on_each_member's_sign": {"agree": 3, "disagree": 0}, "on_each_pair's_order": {"agree": 3, "disagree": 0}, "mean_difference": -0.27, "mean_absolute_difference_as_percent_of_the_mean_size": 9.7, "mean_absolute_difference_in_changes_between_members_as_percent_of_their_mean_size": 6.4}, "r²SCAN-D4 against ωB97M-V": {"on_each_member's_sign": {"agree": 3, "disagree": 0}, "on_each_pair's_order": {"agree": 3, "disagree": 0}, "mean_difference": -0.343, "mean_absolute_difference_as_percent_of_the_mean_size": 12.3, "mean_absolute_difference_in_changes_between_members_as_percent_of_their_mean_size": 70.2}, "B2GP-PLYP-D3(BJ) against ωB97M-V": {"on_each_member's_sign": {"agree": 3, "disagree": 0}, "on_each_pair's_order": {"agree": 2, "disagree": 1}, "mean_difference": -0.137, "mean_absolute_difference_as_percent_of_the_mean_size": 16.6, "mean_absolute_difference_in_changes_between_members_as_percent_of_their_mean_size": 244.7}}}]}